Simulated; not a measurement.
{"formula": "NH4Cl", "space_group": "P-43m", "property": "relaxed structure and ground state", "method": {"name": "rev-vdW-DF2", "program": "VASP 6.6.1", "in_general": "The crystal is relaxed with density functional theory in VASP, a plane-wave PAW code, using rev-vdW-DF2, a nonlocal van der Waals functional, with spin. DFT starts from a learned potential's guess (PET-MAD or PET-OMat) where that lies near the starting structure, and from the starting structure too where the guess goes far. A few collinear magnetic orders are tried wherever a moment survives, and the relaxation keeps the starting symmetry unless such an order lowers it. All this is at 0 K, for perfectly ordered crystals, without zero-point energy, spin–orbit coupling or a Hubbard U. VASP gives the energies, forces and stresses, and our own optimiser moves the atoms and the cell, with the stress corrected for the finite cutoff.", "caveats": ["At room temperature it is cubic, with its NH₄ ions in two orientations at random. This is the cubic form that it takes when cold, in which they all have the same."]}, "structure": {"cell": {"a": 3.82}, "sites": [["N", "1a", 0, 0, 0], ["H", "4e", 0.1579, 0.1579, 0.1579], ["Cl", "1b", 0.5, 0.5, 0.5]], "relaxed_in": "rev-vdW-DF2", "starting_structure": "a calculated one from the Materials Project", "before_relaxation": {"space_group": "P-43m", "cell": {"a": 3.809}, "sites": [["N", "1a", 0, 0, 0], ["H", "4e", 0.1567, 0.1567, 0.1567], ["Cl", "1b", 0.5, 0.5, 0.5]]}}, "values": {"volume_Å3_per_atom": 9.29, "density_g_per_cm3": 1.59, "formation_energy_eV_per_atom": -0.636, "band_gap_eV": 5.04, "least_direct_gap_eV": 5.04, "magnetic_order": "none"}, "notes_on_the_results": {"notes": ["Relaxed NH₄Cl: space group P-43m, 6 atoms in the primitive cell, 9.29 Å³ per atom, 1.59 g/cm³", "Neighbours: N has 4 H at 1.04 Å. H has 1 N at 1.04 Å, and faces 1 Cl at 2.26 Å (N–H···Cl 180°). Cl has 4 H at 2.26 Å.", "The strongest bonds, judged by their lengths, form separate NH₄ groups and single Cl atoms, and the shortest contact between those is H–Cl at 2.26 Å. Between atoms other than H it is N–Cl at 3.31 Å.", "Formation energy: −0.636 eV per atom, from N₂ molecules, H₂ molecules and Cl₂ molecules.", "Magnetism: no moments survive from a start with parallel spins.", "Band gap (rev-vdW-DF2): 5.04 eV, direct, at Γ."]}, "run_times": {"this_calculation": ["VASP, rev-vdW-DF2 single point (6 atoms, 5×5×5 k-mesh, spin-polarised, light settings): 11 s on 16 vCPUs (AMD EPYC).", "The learned potential PET-OMat, finite-difference Hessian to precondition DFT's relaxation, 2 runs (6 atoms): 6 s each on 4 vCPUs (Intel Xeon).", "VASP, rev-vdW-DF2 relaxation, 2 runs (6 atoms): 24 s (500 k-points, 3 steps) and 25 s (5×5×5 k-mesh, 4 steps) on 16 vCPUs.", "VASP, rev-vdW-DF2 single point with band energies (6 atoms, 256 k-points, bands at 75 k-points): 17 s on 16 vCPUs (AMD EPYC).", "Together these used 21 vCPU-minutes."]}}